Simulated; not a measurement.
{"formula": "Ta3NbGa2C2", "space_group": "P3m1", "property": "Bader charges", "method": {"name": "r²SCAN, with Bader's analysis of the density", "program": "our DFT code", "known_error": "In our tests on over 100 crystals, our DFT code's and VASP's mean charges of an element differed by 0.01 e in the median, and by about 0.3 e at most, in perchlorates, where our DFT code's match a calculation with all the electrons."}, "notes": ["Sites are numbered by element in the order of the structure's list, and are given only where an element's atoms differ by 0.05 e or more.", "A Bader charge is not an oxidation state: in a salt it's usually smaller, and in an alloy it also counts how the atoms share the space.", "Our own script averages the atoms' charges, and gives any maximum of the density on a bond between two like atoms of a non-metal or metalloid to those atoms.", "Electrons between the atoms, as in an electride, count as an atom's unless the density has a maximum there.", "The values leave out spin–orbit coupling."], "structure": {"cell": {"a": 3.114, "c": 13.563}, "sites": [["Ta", "1a", 0, 0, 0], ["Ta", "1a", 0, 0, 0.318], ["Ta", "1b", "1/3", "2/3", 0.499], ["Nb", "1b", "1/3", "2/3", 0.8188], ["Ga", "1a", 0, 0, 0.6588], ["Ga", "1b", "1/3", "2/3", 0.159], ["C", "1c", "2/3", "1/3", 0.4086], ["C", "1c", "2/3", "1/3", 0.9106]], "relaxed_in": "r²SCAN", "starting_structure": "a calculated one from the Open Quantum Materials Database"}, "values": {"mean_charges_e": {"Ta": 1.35, "Nb": 1.26, "Ga": -0.68, "C": -1.97}, "charges_of_unlike_sites_e": {"C1": -2.01, "C2": -1.93}, "mean_basin_volumes_Å3": {"Ta": 13.7, "Nb": 13.6, "Ga": 18.6, "C": 11.0}}, "ground_state": {"method": "r²SCAN", "program": "our DFT code", "energy_above_hull_meV_per_atom": 9, "magnetic_order": "none"}, "run_times": {"this_property": ["Our DFT code, r²SCAN single point with Bader charges (8 atoms, 972 k-points): 31 s on 4 vCPUs (AMD EPYC)."]}}